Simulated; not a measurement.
{"formula": "Ti4FeCo", "space_group": "P4/mmm", "property": "plasma frequency and Fermi velocity", "method": {"name": "r²SCAN", "program": "The DFT code and BoltzTraP2 26.3.1", "known_error": "In our tests on 28 metals, its plasma frequencies missed the measured ones by 13% in the median and were mostly too high, most of all in the magnets Fe and FeSn, at 1.7 and 2.6 times the measured."}, "notes": ["BoltzTraP2 interpolated the bands from 234 irreducible k-points. The sums over the Fermi surface are at 300 K, without spin–orbit coupling. The plasma frequency is Drude's, unscreened. All electrons are taken to have one mean free path λ, which isn't calculated. Correlations that make electrons heavier are left out.", "These are the figures of the magnetic order that is given, and can change much with that order.", "The remaining notes are on the crystal's structure and ground state.", "r²SCAN puts the magnetic metals Cr, Fe and Co too low in energy beside many of their compounds, so one that has been made can seem unstable, most of all where that element is among its competing phases.", "r²SCAN can give a metal moments that are too large, or that the real one lacks, and can choose the wrong order."], "values": {"plasma_frequency_eV": 3.87, "rms_fermi_velocity_1e5_m_per_s": 3.0, "resistivity_times_mean_free_path_1e-16_ohm_m2": 10.8, "lowest_plasma_frequency_eV": 3.31, "highest_plasma_frequency_eV": 4.12, "resistivity_times_mean_free_path_along_best_axis_1e-16_ohm_m2": 9.55, "resistivity_times_mean_free_path_along_worst_axis_1e-16_ohm_m2": 14.5, "spin_polarisation_of_current_percent": 10}, "structure": {"cell": {"a": 2.998, "c": 9.619}, "sites": [["Ti", "2g", 0, 0, 0.3454], ["Ti", "2h", 0.5, 0.5, 0.1508], ["Fe", "1a", 0, 0, 0], ["Co", "1d", 0.5, 0.5, 0.5]], "relaxed_in": "r²SCAN", "starting_structure": "a calculated one from the Alexandria database"}, "ground_state": {"method": "r²SCAN", "program": "dft", "energy_above_hull_meV_per_atom": 46, "magnetic_order": "ferromagnetic"}, "notes_on_the_results": {"notes": ["The plasma frequency is 4.12 eV in the ab plane and 3.31 along c, with a root mean square of 3.87.", "The resistivity times λ is 9.55 × 10⁻¹⁶ Ω m² in the ab plane and 14.5 along c, with a harmonic mean of 10.8.", "The mean plasma frequency is 2.87 eV for the majority spin and 2.60 eV for the minority spin, which add in squares. In these sums the two spins have 0.45 and 0.46 states per eV and atom, with root-mean-square velocities of 3.17 and 2.83 × 10⁵ m/s. With one relaxation time, the current's spin polarisation is 10%, in favour of the majority spin."]}, "run_times": {"this_property": ["r²SCAN single point with band energies, 3 runs (6 atoms, 1,152 k-points, spin-polarised): from 15 s (bands at 98 k-points) to 19 s (bands at 320 k-points) on 16 vCPUs (AMD EPYC), summing to 49 s.", "BoltzTraP2, band interpolation and Boltzmann transport, 2 runs (6 atoms, 13 bands): 6 s (234 irreducible k-points) and 7 s (98 irreducible k-points) on 4 vCPUs (AMD EPYC).", "Together these used 14 vCPU-minutes."]}}